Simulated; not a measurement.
{"formula": "Ca2YMg3", "space_group": "P4/mmm", "property": "optical response and colour of a metal", "method": {"name": "r²SCAN", "program": "dft", "known_error": "In our tests on 21 metals, its reflectance near 633 nm missed the measured one by 4 percentage points in the median, but by 19 to 28 in copper, TiN and AuAl₂, and in an earlier test by 38 in VN."}, "notes": ["The spectrum is that of independent particles, without local fields or spin–orbit coupling. The free electrons' damping isn't calculated, but taken as 0.1 eV. The transitions between bands are smeared by 0.1 eV, and their lifetimes, which would smooth peaks and dips, are left out.", "A reflectance is a flat surface's at normal incidence, and the colour is that of its mirror reflection in daylight. They and ε are means over polarisations. The film is free-standing and has that mean ε, and the sunlight is AM1.5G. The sphere is far smaller than the wavelength, and a value for a range is a mean over photon energy. The dip is the lowest clear local minimum from 390 to 750 nm, and its place is only rough.", "These are the figures of the magnetic order that is given, and can change much with that order. The plasma energy and colour can be far off if the moments are false.", "The lowest plasmon is taken as the first energy at which ε₁ rises through zero with an ε₂ under 2, or under 5 if that zero is sharp. The strongest peak of energy loss can lie far higher. Over 8 eV ε₁ often grazes zero, so the plasmon can be many eV wide, and another zero could have counted. Its energy hasn't been tested against measurement."], "caution": "The crystal's structure or ground state is in some doubt; see the notes after the results.", "values": {"unscreened_plasma_energy_of_free_electrons_eV": 4.22, "least_unscreened_plasma_energy_over_polarisations_eV": 4.15, "polarisation_of_plasmon_and_onset": "none, as they are those of the mean ε", "lowest_plasmon_eV": 10.34, "interband_onset_eV": null, "reflectance_percent": {"450 nm": 50, "550 nm": 52, "633 nm": 56, "650 nm": 58}, "permittivity_at_633_nm": {"ε1": -5.4, "ε2": 10}, "dip_in_reflectance": {"wavelength_nm": 440, "reflectance_percent": 50}, "interband_ε2": {"0.5 eV": 53, "0.75 eV": 29, "1 eV": 19, "1.25 eV": 13, "1.5 eV": 12, "2 eV": 10, "3 eV": 8.9, "5 eV": 3.1}, "plasmonic_quality_−ε1/ε2_at_633_nm": 0.53, "colour_CIELAB": {"L*": 78, "a*": 2, "b*": 2, "C*": 3}, "sunlight_absorbed_by_an_opaque_piece_percent": 37, "daylight_through_a_10_nm_film_percent": 40, "width_of_hyperbolic_range_eV": 0.0, "absorption_of_a_small_sphere_in_water_um2_per_um3": {"400 to 700 nm": 28, "700 to 1350 nm": 8.1}, "mean_interband_ε2_from_800_to_2500_nm": 22}, "structure": {"cell": {"a": 3.886, "c": 11.934}, "sites": [["Ca", "2g", 0, 0, 0.3272], ["Y", "1a", 0, 0, 0], ["Mg", "1d", 0.5, 0.5, 0.5], ["Mg", "2h", 0.5, 0.5, 0.1556]], "relaxed_in": "r²SCAN", "starting_structure": "a calculated one from the Alexandria database"}, "ground_state": {"method": "r²SCAN", "program": "dft", "energy_above_hull_meV_per_atom": 15, "magnetic_order": "ferromagnetic", "kind_of_order_is_decided_in_this_method": false}, "notes_on_the_results": {"notes": ["The free electrons' plasma energy is 4.22 eV (4.3 across c and 4.1 along c). With the transitions between bands, the lowest plasmon lies at 10.34 eV, where the mean ε₁ rises through zero and ε₂, with the free electrons' part, is 0.16.", "Up to 8 eV, the mean ε₂ of the transitions between bands has a local peak of 3.8 at 5.6 eV. It is already over 1 at 0.3 eV, the lowest energy that is looked at, so no onset is given. A clear window, in which it stays under 1 just above the plasmon, is looked for only where the plasmon lies under 5 eV.", "Between 0.5 and 5 eV, a small sphere of it in water absorbs with its most prominent peak at 4.12 eV, where its cross-section for each volume is 154 μm² per μm³ and ε is −2.8 + 2.6i. The sphere's plasmon needs ε₁ near −3.5 and a small ε₂.", "The remaining notes are on the crystal's structure and ground state.", "The magnetic order is undecided, since the lowest states are too close to rank with confidence. DFT often gives a metal weak moments that the real one lacks, so this one's may not be real."]}, "run_times": {"this_property": ["r²SCAN single point with independent-particle optics (6 atoms, 648 k-points, 324-point k-mesh for the optics, 98 bands, k·p interpolation between the k-points, spin-polarised): 1.8 min on 4 vCPUs (AMD EPYC)."]}}